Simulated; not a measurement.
{"material": "amorphous Al₂SiO₅", "defect": "Zn in place of Al", "method": "These results are calculated by density functional theory, in the hybrid HSE06 unless a key names another functional. The film is modelled by 6 periodic cells, with no surface, which were chosen from 8 for a low energy, a wide gap and few dangling bonds. First the learned potential PET-MAD-S 1.6 quenched them from the melt at about 70 K/ps, with springs to keep hot anions from pairing. r²SCAN then aged each by keeping whichever of over 100 local disturbances lowered it, and r²SCAN+rVV10 relaxed it to zero stress. Plain r²SCAN then relaxed its atoms once more. Each site is a random Al atom of a cell. The film only relaxes about the defect, and isn't melted or annealed with it, so an impurity that was there during growth may be bonded otherwise. Our plane-wave PAW DFT code relaxed each charge at fixed volume and spin, first in r²SCAN (500 eV) from distorted starts and from the neighbouring charges' structures, and then in HSE06 (450 eV) from the best of those, at the k-point (¼, ¼, ¼), with Γ too for the band edges. Spin–orbit coupling and zero-point motion are left out. Charged cells have Kumagai and Oba's correction, and vertical levels that of Gake et al., both in our own code, with the film's dielectric constants from perturbation theory in r²SCAN, at Γ in one to three of its cells.", "known_error": "In our tests, mostly on vacancies, H and main-group guests in oxides and nitrides, a site's thermodynamic level in HSE06 moved by 0.05 eV in VASP at the same structures (root mean square), by 0.2 in a cell four times as large, and by 0.2 with 60% more starts, which moved a mean of six sites by 0.1. Most hardly moved, and a few by 1 eV or more. Those starts moved HSE06's vertical levels by 0.4 eV, and formation energies in both HSE06 and r²SCAN by 0.2, apart from two sites in Si₃N₄. Where we compared them, HSE06's gaps of such cells lay from about 1.5 eV under measured ones (SiO₂ and AlN) to about 1 over (Nb₂O₅), so whether a level near an edge is in a real film's gap isn't settled.", "check_against_measurements": "In HSE06, eleven vertical levels in amorphous oxides were 0.9 eV from measured absorption, photoemission and detrapping energies (root mean square), which misses our bar of 0.6, though an absorption also has the attraction that these leave out. The error in a change was 1.2 eV, against 2.1 for predicting none. HSE06's thermodynamic levels in two silicate glasses failed against redox potentials in melts: under 80% of pairs were in order, and changes were worse than predicting none. A melt compensates each charge and these cells don't, and the errors follow the defect's charge, by about 1 eV for each unit.", "warnings": ["Some of these results are doubtful; see the notes after them."], "definitions": "A level is the Fermi level at which two relaxed charges are equal in energy, whatever barrier lies between them. A vertical level keeps the atoms of its first charge, and has no attraction between electron and hole. Each method's edges are its own highest filled and lowest empty levels of the same cell with nothing added. They can be tail states, and they and the film's own traps can lie on the miscoordinated atoms that a fast quench leaves. U is the level at which a charge gains an electron less that at which it loses one. It is given only at sites where every carrier is on or beside the defect, and the spin on the Zn changes in both steps with no bond between anions made or broken, so its mean needn't be the difference of the mean levels. A carrier counts as spread if under about half of it lies in a sphere of 15 atoms' volume. So small a cell can't hold a shallow, hydrogen-like state. A state with no unpaired electron is spin-restricted. Each method has its own state of each charge, which is the lowest that it found, except that one with a spread carrier has to be 0.7 eV lower to count, and one with a carrier trapped elsewhere 0.5 eV. Charges that weren't tried can be lower, as the film itself can trap further carriers. A bond is any contact within 0.45 Å of the covalent radii's sum that no third atom bridges at over 80°. Formation energies have the Fermi level at the method's own valence edge, and exchange atoms with hcp Zn and fcc Al. They leave out what the glass itself gained, where undoing the defect shows a gain. If the Zn held all the change, its formal valence would be the charge plus 3.", "charges_tried": ["0", "−1"], "sites": 6, "levels": [{"charges": "0/−1", "above_valence_edge_in_hse06_ev": {"mean": 1.03, "standard_deviation": 0.33, "sites": 6}, "below_conduction_edge_in_hse06_ev": {"mean": 4.7, "standard_deviation": 0.33, "sites": 6}, "above_valence_edge_by_site_in_hse06_ev": [0.62, 1.2, 1.08, 1.06, 1.52, 0.73], "above_valence_edge_where_all_carriers_are_on_or_beside_the_defect_in_hse06_ev": {"mean": 1.07, "standard_deviation": 0.45, "sites": 3}, "above_valence_edge_in_r2scan_ev": {"mean": 0.37, "standard_deviation": 0.22, "sites": 6}, "notes_on_hse06": ["At 3 of the 6 sites the spin changes on the atoms beside the Zn, and hardly on the Zn itself.", "At 3 of the 6 sites a carrier lies mainly on the film's atoms beyond the defect's first neighbours at charge 0, in a trap that the film has anyway or that the defect made."]}], "vertical_levels": [{"from_charge": "0", "to_charge": "−1", "above_valence_edge_in_hse06_ev": {"mean": 2.65, "standard_deviation": 0.25, "sites": 3}, "below_conduction_edge_in_hse06_ev": {"mean": 3.09, "standard_deviation": 0.29, "sites": 3}, "above_valence_edge_by_site_in_hse06_ev": [2.43, null, null, 2.6, 2.91, null], "notes_on_hse06": ["At 3 of the 6 sites there is no value, as a carrier lay away from the defect, the orbital nearest the gap wasn't the defect's, the changed state wasn't found on it, or a calculation failed. The mean leaves such sites out."]}, {"from_charge": "−1", "to_charge": "0", "above_valence_edge_in_hse06_ev": {"mean": 0.14, "standard_deviation": 0.11, "sites": 2}, "below_conduction_edge_in_hse06_ev": {"mean": 5.58, "standard_deviation": 0.16, "sites": 2}, "above_valence_edge_by_site_in_hse06_ev": [null, null, null, 0.07, 0.22, null], "notes_on_hse06": ["At 4 of the 6 sites there is no value, as a carrier lay away from the defect, the orbital nearest the gap wasn't the defect's, the changed state wasn't found on it, or a calculation failed. The mean leaves such sites out."]}], "states_in_hse06": [{"charge": "0", "sites_by_where_its_carriers_lie": {"on or beside the defect": 3, "some trapped elsewhere in the film": 3}, "sites_where_it_is_the_lowest_of_the_charges_tried_somewhere_in_the_gap": 6, "sites_by_unpaired_electrons": {"1": 6}, "sites_by_element_with_most_spin": {"O": 6}, "the_guests_spin_and_bonds_are_of": "the 3 of these sites with no carrier elsewhere", "spin_on_the_added_Zn_where_the_state_has_unpaired_electrons": {"mean": 0.0, "standard_deviation": 0.0, "sites": 3}, "bonds_of_the_added_Zn": {"O": {"mean_number": 4.7, "mean_length_angstrom": 2.03}}, "formation_energy_in_r2scan_ev": {"mean": 5.73, "standard_deviation": 0.24, "sites": 6}}, {"charge": "−1", "sites_where_it_is_the_lowest_of_the_charges_tried_somewhere_in_the_gap": 6, "sites_by_unpaired_electrons": {"0": 6}, "bonds_of_the_added_Zn": {"O": {"mean_number": 4.2, "mean_length_angstrom": 1.99}}, "formation_energy_in_r2scan_ev": {"mean": 6.1, "standard_deviation": 0.26, "sites": 6}}], "film": {"cells": 6, "atoms_in_a_cell": {"Al": 28, "O": 70, "Si": 14}, "atoms_of_all_its_cells_by_number_of_bonds_in_r2scan": {"Al": {"4": 94, "5": 68, "6": 6}, "O": {"2": 172, "3": 244, "4": 4}, "Si": {"4": 80, "5": 4}}, "density_in_r2scan_rvv10_g_per_cm3": 2.79, "static_dielectric_constant_in_r2scan": 6.5, "electronic_dielectric_constant_in_r2scan": 2.54, "gap_in_hse06_ev": 5.74, "gap_in_r2scan_ev": 4.6, "cells_found_to_trap_one_hole_stably_with_nothing_added_in_hse06": "6 of 6", "level_of_that_hole_above_valence_edge_in_hse06_ev": {"mean": 0.53, "standard_deviation": 0.25, "sites": 6}, "cells_found_to_trap_one_electron_stably_with_nothing_added_in_hse06": "3 of 6"}, "notes_on_the_results": {"warnings": ["HSE06 often shares a hole between two O in silica, as at five of our six sites of Al there, where spin resonance finds it on one."]}, "run_times": ["a batch of r²SCAN relaxations in our DFT code, 50 runs (112 atoms): 14 to 752 s each on 16 vCPUs (AMD EPYC).", "a batch of r²SCAN single points in our DFT code, 6 runs (112 atoms): 9 to 12 s each on 16 vCPUs (AMD EPYC).", "a batch of HSE06 relaxations in our DFT code, 25 runs (112 atoms): 56 to 2,301 s each on 16 vCPUs (AMD EPYC, Intel Xeon).", "a batch of HSE06 single points in our DFT code, 9 runs (112 atoms): 20 to 301 s each on 16 vCPUs (AMD EPYC)."]}